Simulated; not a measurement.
{"material": "amorphous Al₆₄B₂₀Ti₁₆ oxide", "family": "silicate glasses and oxynitrides", "design": {"base": "Al", "second": "Ti", "second_percent": 16, "third": "B", "third_percent": 20, "fourth": null, "fourth_percent": 0, "nitrogen": 0}, "nominal_atomic_percent": {"Al": 24.81, "B": 7.75, "O": 61.24, "Ti": 6.2}, "method": "One cell of this glass, which learned potentials quenched from the melt and DFT then relaxed. One cell's values scatter about the glass's. Springs kept the hot anions from pairing. So fast a quench leaves more disorder than a real glass has, and the composition may really crystallise or unmix. VASP then calculated the cells in r²SCAN+rVV10 at one k-point, without spin. A cell counts as relaxed if no force is over 0.15 eV/Å. A learned potential proposes how the ions follow a strain or a field, and directions in which it slides are pinned. That can leave one cell's modulus a fifth too high. The moduli are Voigt's averages, an upper bound. Neighbours are counted within 1.32 times the cation's usual distance to its three nearest anions, and their means are over the cations. The mean bond length averages each kind of bond's median. The formation energy is from the elements' crystals and molecules, whose runs had their own cutoff and k-meshes, with no correction. The electrons' responses are plain r²SCAN's. The spectrum is of independent electrons on a finer mesh, with the empty bands raised by HSE06's shift. Tauc's line is fitted where α is 30,000 to 200,000 per cm, and no gap is given where it ends well below the cells' lowest transitions. The index is at 633 nm, from ε∞ in a finite field, with that spectrum's dispersion.", "check_against_measurements": {"summary": "Against measurements on dense films and bulk glasses of oxides and oxynitrides, this method's mean error, and its root-mean-square error in a change, were: density 1% low and 5% (45 cases); Young's modulus 18% low and 21% (29 cases); index 1% high and 3% (34 cases); dielectric constant κ 3% low and 37% (76 cases); Tauc gap 13% low and 23% (31 cases, and 1 with no value). Over amorphous materials of all sorts, they were 1% high and 2% for 50 bond lengths, and 1% high and 13% for 53 coordination numbers. No formation energy or thermal conductivity was compared.", "properties": {"density": {"bar": "met", "least_change_taken_as_resolved": "12%"}, "Young's modulus": {"bar": "missed, with an error in a change of 21% (23% among films), against a bar of 11% and 64% for predicting no change", "least_change_taken_as_resolved": "26%"}, "refractive index": {"bar": "missed, with an error in a change of 4.1% among films, against a bar of 3.5% and 19% for predicting no change", "least_change_taken_as_resolved": "7%"}, "dielectric constant κ": {"bar": "missed, with an error in a change of 37% (45% among films), against a bar of 15% and 90% for predicting no change", "least_change_taken_as_resolved": "57%"}, "Tauc gap": {"bar": "missed, with an error in a change of 23%, against a bar of 9% and 39% for predicting no change", "least_change_taken_as_resolved": "26%"}, "mean bond length": {"bar": "missed, with an error in a change of 2.7% among films, against a bar of 2% and 22% for predicting no change", "least_change_taken_as_resolved": "4%"}, "mean coordination number": {"bar": "missed, with an error in a change of 13% (15% among films), against a bar of 10% and 69% for predicting no change", "least_change_taken_as_resolved": "17%"}}}, "atoms_in_the_cell": {"Al": 25, "B": 7, "O": 60, "Ti": 6}, "density_g_per_cm3": 3.158, "youngs_modulus_gpa": 130.482, "mean_coordination": 4.5, "mean_bond_length_angstrom": 1.788, "formation_energy_ev_per_atom": -3.095, "bulk_modulus_gpa": 113.009, "shear_modulus_gpa": 49.895, "failures": [], "structure_from_the_learned_potential": {"cubic_cell_side_angstrom": 10.157, "positions_angstrom": {"Al": [[9.24, 1.031, 7.759], [9.851, 9.785, 3.267], [8.457, 1.592, 5.202], [9.466, 6.51, 9.489], [4.492, 8.139, 4.224], [1.529, 3.895, 6.145], [4.737, 8.919, 1.344], [6.491, 7.352, 6.041], [5.45, 2.619, 10.033], [0.683, 6.279, 6.882], [9.302, 7.295, 4.518], [5.825, 3.45, 6.158], [8.543, 4.833, 5.322], [1.379, 0.967, 5.616], [4.563, 5.325, 3.832], [6.883, 9.536, 3.692], [3.481, 9.105, 7.098], [1.045, 3.643, 8.944], [3.58, 1.961, 7.535], [9.142, 2.866, 2.986], [8.123, 3.729, 8.176], [4.682, 2.731, 3.403], [1.908, 2.975, 3.202], [1.823, 8.26, 4.387], [6.135, 0.356, 6.288]], "B": [[3.33, 0.418, 2.803], [6.77, 5.502, 9.795], [7.374, 1.341, 1.64], [5.473, 4.414, 1.449], [7.429, 1.478, 9.583], [2.998, 6.755, 1.997], [8.838, 8.34, 7.912]], "O": [[4.683, 4.283, 7.179], [5.074, 1.885, 6.528], [0.996, 9.824, 4.53], [5.052, 3.086, 1.644], [9.494, 7.052, 7.741], [2.647, 0.545, 6.84], [6.3, 6.697, 10.014], [8.397, 3.284, 4.52], [8.531, 8.801, 4.007], [0.628, 7.403, 5.534], [3.449, 5.482, 9.138], [7.408, 4.089, 6.635], [5.605, 9.136, 10.03], [9.286, 5.642, 3.794], [5.517, 6.957, 7.524], [2.856, 7.798, 8.204], [0.461, 3.792, 2.655], [3.883, 0.317, 1.405], [2.144, 1.397, 2.401], [7.708, 1.128, 6.863], [10.109, 4.713, 6.264], [4.011, 1.966, 9.283], [3.517, 7.597, 1.019], [4.165, 1.142, 3.694], [2.328, 5.5, 6.434], [1.735, 2.998, 0.244], [5.538, 3.82, 4.474], [6.515, 1.281, 0.458], [0.83, 5.445, 8.859], [3.096, 9.221, 3.255], [6.934, 2.557, 8.859], [7.959, 2.558, 1.751], [9.474, 1.293, 3.68], [0.697, 7.73, 9.968], [2.057, 5.916, 1.475], [5.599, 8.555, 2.823], [7.952, 5.206, 9.144], [3.24, 8.283, 5.555], [0.598, 7.616, 3.11], [9.634, 2.907, 8.453], [3.342, 3.972, 3.384], [8.555, 0.803, 9.456], [5.111, 9.616, 7.525], [5.957, 8.89, 5.216], [10.015, 1.497, 6.253], [1.786, 2.617, 4.952], [3.372, 6.739, 3.318], [9.344, 5.923, 1.016], [9.749, 9.458, 7.884], [9.979, 9.735, 1.527], [1.423, 0.341, 9.667], [5.977, 4.411, 0.128], [7.562, 8.479, 7.244], [6.861, 0.923, 4.65], [2.114, 3.063, 7.597], [8.403, 8.165, 9.42], [7.462, 0.202, 2.25], [5.18, 6.51, 4.982], [5.439, 5.406, 2.279], [7.939, 6.523, 5.502]], "Ti": [[2.505, 1.392, 0.429], [6.385, 8.175, 8.836], [3.952, 5.866, 7.445], [0.268, 5.839, 2.349], [10.041, 9.415, 9.997], [2.349, 6.841, 9.688]]}}, "structure_relaxed_by_dft": {"cubic_cell_side_angstrom": 10.165, "positions_angstrom": {"Al": [[9.246, 1.031, 7.769], [9.863, 9.815, 3.274], [8.467, 1.593, 5.215], [9.468, 6.52, 9.503], [4.499, 8.143, 4.216], [1.534, 3.898, 6.159], [4.749, 8.922, 1.326], [6.5, 7.357, 6.03], [5.448, 2.622, 10.047], [0.684, 6.287, 6.885], [9.32, 7.297, 4.508], [5.827, 3.45, 6.167], [8.548, 4.838, 5.34], [1.378, 0.968, 5.625], [4.571, 5.328, 3.837], [6.897, 9.539, 3.687], [3.482, 9.104, 7.101], [1.038, 3.64, 8.962], [3.58, 1.963, 7.547], [9.149, 2.885, 3.003], [8.127, 3.735, 8.192], [4.691, 2.733, 3.403], [1.909, 2.977, 3.21], [1.829, 8.266, 4.391], [6.14, 0.357, 6.285]], "B": [[3.333, 0.411, 2.803], [6.764, 5.516, 9.795], [7.387, 1.339, 1.653], [5.461, 4.428, 1.444], [7.429, 1.477, 9.595], [3.004, 6.759, 1.994], [8.848, 8.344, 7.913]], "O": [[4.68, 4.291, 7.176], [5.072, 1.882, 6.536], [1.0, 9.83, 4.538], [5.042, 3.094, 1.642], [9.515, 7.057, 7.754], [2.652, 0.543, 6.846], [6.285, 6.714, 9.991], [8.403, 3.288, 4.539], [8.551, 8.807, 4.002], [0.632, 7.404, 5.535], [3.453, 5.488, 9.142], [7.406, 4.103, 6.654], [5.631, 9.161, 10.029], [9.297, 5.635, 3.8], [5.525, 6.952, 7.509], [2.87, 7.812, 8.224], [0.465, 3.797, 2.662], [3.87, 0.297, 1.395], [2.145, 1.398, 2.41], [7.707, 1.134, 6.876], [10.119, 4.718, 6.275], [4.008, 1.962, 9.29], [3.527, 7.602, 1.013], [4.188, 1.137, 3.68], [2.327, 5.505, 6.45], [1.731, 2.997, 0.256], [5.543, 3.822, 4.482], [6.519, 1.291, 0.47], [0.827, 5.445, 8.888], [3.1, 9.222, 3.271], [6.936, 2.563, 8.872], [7.969, 2.56, 1.771], [9.488, 1.309, 3.689], [0.699, 7.746, 9.974], [2.057, 5.923, 1.467], [5.604, 8.571, 2.813], [7.96, 5.215, 9.16], [3.249, 8.274, 5.563], [0.607, 7.602, 3.114], [9.635, 2.903, 8.469], [3.345, 3.973, 3.394], [8.557, 0.797, 9.469], [5.124, 9.604, 7.518], [5.966, 8.9, 5.207], [10.02, 1.49, 6.26], [1.788, 2.62, 4.964], [3.374, 6.742, 3.32], [9.345, 5.943, 1.027], [9.755, 9.469, 7.89], [10.018, 9.739, 1.54], [1.404, 0.356, 9.658], [5.964, 4.424, 0.117], [7.568, 8.481, 7.242], [6.88, 0.916, 4.65], [2.11, 3.065, 7.613], [8.409, 8.168, 9.433], [7.487, 0.189, 2.245], [5.204, 6.527, 4.962], [5.432, 5.419, 2.277], [7.96, 6.532, 5.511]], "Ti": [[2.494, 1.391, 0.434], [6.382, 8.195, 8.818], [3.956, 5.877, 7.453], [0.27, 5.841, 2.356], [10.038, 9.427, 10.011], [2.339, 6.835, 9.702]]}}, "run_times": ["melt and quench on the learned potential PET-MAD-S 1.6 (with VASP's single points, to correct its pressure), 6 runs (98 atoms): 6,697 to 7,111 s each on 4 vCPUs (AMD EPYC).", "r²SCAN+rVV10 relaxation in VASP, 6 runs (98 atoms): 319 to 469 s each on 16 vCPUs (AMD EPYC).", "r²SCAN response to a field in VASP, 4 runs (98 atoms): 936 to 1,199 s each on 16 vCPUs (AMD EPYC, Intel Xeon).", "r²SCAN+rVV10 force constants in VASP, 4 runs (98 atoms): 413 to 609 s each on 16 vCPUs (AMD EPYC, Intel Xeon).", "r²SCAN+rVV10 elastic constants in VASP, 6 runs (98 atoms): 689 to 1,585 s each on 16 vCPUs (AMD EPYC, Intel Xeon).", "HSE06 levels in VASP, 4 runs (98 atoms): 119 to 144 s each on 16 vCPUs (AMD EPYC).", "r²SCAN optical spectrum in VASP, 4 runs (98 atoms): 456 to 688 s each on 16 vCPUs (AMD EPYC, Intel Xeon)."]}